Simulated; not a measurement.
{"formula": "Na2TaNbN4", "space_group": "P2/m", "property": "band gap", "method": {"name": "HSE06, without phonons or spin–orbit coupling, but for the values that name the coupling", "program": "dft", "known_error": "In our tests on 150 semiconductors to which it gave 1 to 4 eV, HSE06 missed the measured gap by 0.3 eV on average, and was up to about 1 eV too narrow in ionic ones."}, "notes": ["The change that spin–orbit coupling makes to the gap is from HSE06 made self-consistent with it.", "In our tests on 16 gaps under 4 eV, HSE06 with the coupling was 0.2 eV narrower than measured on average, and it can be 1 eV narrower in an ionic crystal."], "values": {"band_gap_eV": 1.99, "gap_type": "direct", "valence_top_at": "Γ", "conduction_bottom_at": "Γ", "least_direct_gap_eV": 1.99, "band_gap_with_spin_orbit_eV": 1.94, "least_direct_gap_with_spin_orbit_eV": 1.94}, "structure": {"cell": {"a": 5.41, "b": 3.124, "c": 5.913, "beta": 107.76}, "sites": [["Na", "1a", 0, 0, 0], ["Na", "1e", 0.5, 0.5, 0], ["Ta", "1f", 0, 0.5, 0.5], ["Nb", "1g", 0.5, 0, 0.5], ["N", "2m", 0.23, 0, 0.6935], ["N", "2n", 0.2678, 0.5, 0.3068]], "relaxed_in": "r²SCAN", "starting_structure": "a calculated one from the Alexandria database"}, "ground_state": {"method": "r²SCAN", "program": "dft", "energy_above_hull_meV_per_atom": 7, "band_gap_eV": 1.39, "band_gap_with_spin_orbit_eV": 1.35, "magnetic_order": "none"}, "run_times": {"this_property": ["HSE06 single point with band energies (8 atoms, 189 k-points, bands at 8 k-points): 18 s on 16 vCPUs (Intel Xeon).", "HSE06 single point (8 atoms, 48 k-points): 6 s on 16 vCPUs (Intel Xeon).", "HSE06+SOC single point (8 atoms, 48 k-points): 27 s on 16 vCPUs (Intel Xeon).", "Together these used 14 vCPU-minutes."]}}